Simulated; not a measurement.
{"material": "amorphous SiO₂ on InGaP₂", "family": "amorphous insulators on silicon, germanium and other cubic channels", "design": {"channel": "InGaP2", "host": "Si", "guest": null, "share": 0.4, "nitrogen": 0}, "what": "one periodic stack of amorphous SiO₂ and InGaP₂(001), with two interfaces", "formula": "Ga24In24O110P40Si49", "method": "A stack is periodic, with two abrupt interfaces on InGaP₂(001), and has no native oxide, interlayer, hydrogen or fixed charge. Both of the channel's faces end in Ga and In. The insulator has just enough extra anions to take the electrons of the faces' cut bonds. The channel is an unstrained, ordered cell of eight atoms, and not a random alloy. The insulator was melted and quenched between the faces by the learned potential PET-MAD, with every mass set to 25 u, under restraints that keep the channel whole, its back bonds free of anions, the anions apart and the film unpolarised. Then r²SCAN relaxed it for up to about eight steps at one k-point, with the channel's inner planes held, and lined up the two sides by the potentials at their atoms. The insulator's edges are medians over 6 cells of the glass alone, which PET-MAD quenched and r²SCAN relaxed. They are from PBE0 with 1/ε∞ of exact exchange, in one snapshot of PET-MAD's zero-point and 300 K vibrations. The channel's edges are HSE06's at r²SCAN's lattice, with the valence edge raised as spin–orbit coupling raises r²SCAN's. The code is our DFT code, but for the channel's lattice and spin–orbit shift and the glass's ε∞, which are VASP's.", "check_against_measurements": {"summary": "This method failed its check, against internal photoemission from one group on 12 channels and photoemission from seven groups on silicon. Between channels, a change in the insulator's conduction edge over the channel's valence edge was 0.68 eV off (root mean square), where 0.5 was allowed and predicting no change gives 0.70. A change of insulator was 0.69 eV off for electrons, against 0.64, and 0.87 for holes, against 0.92. Without silica, both were about twice as far off as predicting no change. Against internal photoemission, the conduction edges of insulators other than silica lay 0.5 eV too low on silicon, on average, and 0.5 eV too high on germanium. Barriers for holes were 0.7 eV too high on average, and Al₂O₃'s and HfO₂'s on silicon 0.9 to 2.3 eV too high. Nine of the alloy channels weren't compared, SiGe among them. The channel's gap, which the barrier for electrons subtracts, is unchecked, as are the density, the permittivity and the bonds.", "properties": {}}, "caveats": ["The potential feels no long-range field, and it sets where the ions near the interface end up, and so the interface's dipole. Melting eight pairs again in r²SCAN moved their mean barriers by up to 0.7 eV, and the standard errors leave that out.", "A stack has a gap if r²SCAN gives it over 0.3 eV at its one k-point. The others are averaged in, and the mean is unsound if they are the majority.", "By our own rule, a cell is partly crystallised if its cations' strongest Bragg peak is over half a perfect crystal's. Glassy ones have 0.15 to 0.4 of it, and some lie between.", "The hybrid's gaps of these glasses can miss those of real films by about 2 eV either way. Silica's is 9.9 eV against a measured 8.9 (Afanas'ev and Stesmans, 2000)."], "this_stack": {"electron_barrier_ev": 4.007, "hole_barrier_ev": 4.081, "r2scan_gap_at_one_k_point_ev": 1.34}, "mean_of_all_stacks": {"electron_barrier_ev": 3.939, "hole_barrier_ev": 4.15, "percent_with_a_gap": 90.0}, "partly_crystallised": false, "strongest_bragg_peak_of_the_cations": 0.158, "mean_atom_of_the_channel_faces": {"bonds_to_insulator_anions": 2.25, "bonds_to_insulator_cations": 0.062, "bonds_along_the_face": 0.0, "share_with_under_four_bonds": 0.0}, "largest_force_left_ev_angstrom": 0.066, "quench_ps": 13.8, "structure_from_learned_potential": {"lattice_angstrom": [[11.355, 0.0, 0.0], [0.0, 11.355, 0.0], [0.0, 0.0, 33.244]], "sites_fractional": [["Ga", 0.9849, 0.0042, 0.4249], ["In", 0.2072, 0.212, 0.4256], ["Ga", 0.0128, 0.5018, 0.4158], ["In", 0.2474, 0.7597, 0.4266], ["Ga", 0.4767, 0.9981, 0.4326], ["In", 0.7869, 0.2714, 0.4288], ["Ga", 0.4768, 0.4895, 0.4148], ["In", 0.7802, 0.7729, 0.4392], ["P", 0.1131, 0.3626, 0.377], ["P", 0.3795, 0.1254, 0.3859], ["P", 0.1074, 0.875, 0.3842], ["P", 0.3838, 0.6418, 0.381], ["P", 0.6193, 0.3675, 0.3859], ["P", 0.88, 0.1305, 0.3799], ["P", 0.6119, 0.8717, 0.3945], ["P", 0.8817, 0.6337, 0.3866], ["Ga", 0.9938, 0.246, 0.3377], ["In", 0.2491, 0.9976, 0.3419], ["Ga", 0.9987, 0.7478, 0.3413], ["In", 0.2503, 0.5003, 0.3413], ["Ga", 0.5003, 0.246, 0.3422], ["In", 0.7399, 0.9958, 0.3444], ["Ga", 0.5068, 0.7604, 0.3424], ["In", 0.7503, 0.5013, 0.3428], ["P", 0.1144, 0.125, 0.2989], ["P", 0.3856, 0.375, 0.2989], ["P", 0.1144, 0.625, 0.2989], ["P", 0.3856, 0.875, 0.2989], ["P", 0.6144, 0.125, 0.2989], ["P", 0.8856, 0.375, 0.2989], ["P", 0.6144, 0.625, 0.2989], ["P", 0.8856, 0.875, 0.2989], ["Ga", 0.0, 0.0, 0.2562], ["In", 0.25, 0.25, 0.2562], ["Ga", 0.0, 0.5, 0.2562], ["In", 0.25, 0.75, 0.2562], ["Ga", 0.5, 0.0, 0.2562], ["In", 0.75, 0.25, 0.2562], ["Ga", 0.5, 0.5, 0.2562], ["In", 0.75, 0.75, 0.2562], ["P", 0.1144, 0.375, 0.2135], ["P", 0.3856, 0.125, 0.2135], ["P", 0.1144, 0.875, 0.2135], ["P", 0.3856, 0.625, 0.2135], ["P", 0.6144, 0.375, 0.2135], ["P", 0.8856, 0.125, 0.2135], ["P", 0.6144, 0.875, 0.2135], ["P", 0.8856, 0.625, 0.2135], ["Ga", 0.0, 0.25, 0.1708], ["In", 0.25, 0.0, 0.1708], ["Ga", 0.0, 0.75, 0.1708], ["In", 0.25, 0.5, 0.1708], ["Ga", 0.5, 0.25, 0.1708], ["In", 0.75, 0.0, 0.1708], ["Ga", 0.5, 0.75, 0.1708], ["In", 0.75, 0.5, 0.1708], ["P", 0.1144, 0.125, 0.1281], ["P", 0.3856, 0.375, 0.1281], ["P", 0.1144, 0.625, 0.1281], ["P", 0.3856, 0.875, 0.1281], ["P", 0.6144, 0.125, 0.1281], ["P", 0.8856, 0.375, 0.1281], ["P", 0.6144, 0.625, 0.1281], ["P", 0.8856, 0.875, 0.1281], ["Ga", 0.0025, 0.997, 0.0895], ["In", 0.2481, 0.2522, 0.0858], ["Ga", 0.0071, 0.4961, 0.0837], ["In", 0.2561, 0.7417, 0.0834], ["Ga", 0.5045, 0.9939, 0.0866], ["In", 0.7608, 0.2409, 0.086], ["Ga", 0.5092, 0.4999, 0.0845], ["In", 0.7502, 0.7426, 0.0852], ["P", 0.129, 0.3776, 0.0377], ["P", 0.3976, 0.1303, 0.0478], ["P", 0.1123, 0.8753, 0.0446], ["P", 0.3985, 0.6276, 0.036], ["P", 0.6395, 0.3861, 0.0455], ["P", 0.914, 0.1258, 0.0477], ["P", 0.6105, 0.8619, 0.0413], ["P", 0.8856, 0.6193, 0.0416], ["Ga", 0.0335, 0.316, 0.9765], ["In", 0.2486, 0.0097, 0.0103], ["Ga", 0.9865, 0.7605, 0.003], ["In", 0.2967, 0.4719, 0.9954], ["Ga", 0.5353, 0.2452, 0.0103], ["In", 0.7696, 0.9916, 0.0194], ["Ga", 0.4771, 0.7749, 0.9892], ["In", 0.8025, 0.471, 0.9926], ["O", 0.8334, 0.1028, 0.6932], ["O", 0.7379, 0.6308, 0.6722], ["O", 0.3415, 0.9108, 0.4615], ["O", 0.9363, 0.7629, 0.6271], ["Si", 0.9029, 0.8717, 0.6561], ["Si", 0.0606, 0.6688, 0.8549], ["O", 0.1016, 0.1991, 0.9487], ["O", 0.3836, 0.5229, 0.6706], ["Si", 0.0045, 0.0251, 0.7986], ["O", 0.099, 0.1011, 0.5776], ["O", 0.0471, 0.4704, 0.523], ["O", 0.0832, 0.6786, 0.9711], ["O", 0.6986, 0.0779, 0.8457], ["O", 0.6782, 0.1541, 0.9931], ["O", 0.3846, 0.9365, 0.7034], ["Si", 0.0166, 0.3643, 0.4929], ["O", 0.5175, 0.8066, 0.7859], ["O", 0.626, 0.3337, 0.7178], ["Si", 0.4139, 0.0235, 0.9462], ["O", 0.4309, 0.2202, 0.5443], ["O", 0.8695, 0.8595, 0.977], ["O", 0.306, 0.1328, 0.486], ["Si", 0.1191, 0.9791, 0.6833], ["Si", 0.8976, 0.9414, 0.937], ["O", 0.0632, 0.4915, 0.7537], ["Si", 0.8028, 0.4114, 0.8316], ["O", 0.4951, 0.8122, 0.5645], ["Si", 0.0706, 0.1715, 0.6191], ["O", 0.9331, 0.6994, 0.8361], ["O", 0.002, 0.9002, 0.6895], ["Si", 0.2375, 0.4673, 0.4612], ["O", 0.7776, 0.1429, 0.5554], ["O", 0.9259, 0.0439, 0.8396], ["O", 0.7527, 0.2875, 0.8159], ["O", 0.2598, 0.8265, 0.9197], ["O", 0.9851, 0.4665, 0.9583], ["O", 0.61, 0.6155, 0.7589], ["O", 0.6457, 0.6431, 0.5603], ["O", 0.1606, 0.9643, 0.5122], ["O", 0.6791, 0.4583, 0.9498], ["O", 0.15, 0.2886, 0.6166], ["O", 0.9452, 0.0378, 0.5204], ["Si", 0.6737, 0.7579, 0.6713], ["O", 0.3189, 0.2004, 0.827], ["Si", 0.6657, 0.1409, 0.5848], ["O", 0.0412, 0.8849, 0.5709], ["O", 0.9324, 0.3998, 0.454], ["O", 0.314, 0.245, 0.9102], ["O", 0.7824, 0.1713, 0.478], ["O", 0.9422, 0.4231, 0.8223], ["O", 0.1766, 0.9983, 0.7274], ["O", 0.2104, 0.5003, 0.9431], ["Si", 0.4638, 0.9466, 0.576], ["O", 0.4484, 0.6053, 0.5992], ["O", 0.7434, 0.5253, 0.8112], ["Si", 0.8394, 0.1455, 0.7392], ["O", 0.4264, 0.3379, 0.9753], ["O", 0.3222, 0.4964, 0.4992], ["O", 0.4484, 0.0003, 0.8261], ["Si", 0.3959, 0.8164, 0.9032], ["O", 0.3598, 0.7441, 0.6615], ["O", 0.1008, 0.1031, 0.6608], ["O", 0.7993, 0.508, 0.7352], ["O", 0.7772, 0.8523, 0.6773], ["O", 0.7315, 0.2409, 0.9209], ["O", 0.5134, 0.4372, 0.5401], ["Si", 0.9826, 0.5314, 0.5611], ["Si", 0.7437, 0.5955, 0.7702], ["O", 0.1961, 0.6279, 0.7056], ["O", 0.9924, 0.8822, 0.7899], ["Si", 0.0683, 0.4552, 0.8012], ["O", 0.4505, 0.9499, 0.9073], ["O", 0.4923, 0.144, 0.9465], ["O", 0.5343, 0.3405, 0.9032], ["O", 0.6138, 0.2726, 0.5845], ["Si", 0.4602, 0.4488, 0.4958], ["Si", 0.0835, 0.564, 0.9423], ["O", 0.1459, 0.3363, 0.8035], ["O", 0.7532, 0.673, 0.4888], ["O", 0.0329, 0.9085, 0.9274], ["Si", 0.5255, 0.7223, 0.7468], ["O", 0.1526, 0.3502, 0.4728], ["O", 0.412, 0.9464, 0.6217], ["Si", 0.4155, 0.8676, 0.8129], ["Si", 0.3741, 0.504, 0.6221], ["O", 0.8251, 0.7129, 0.7684], ["O", 0.9318, 0.2061, 0.6254], ["O", 0.8137, 0.9296, 0.898], ["O", 0.9579, 0.2626, 0.5191], ["O", 0.8632, 0.0727, 0.9544], ["O", 0.1829, 0.0279, 0.8883], ["O", 0.1097, 0.4325, 0.6759], ["Si", 0.8412, 0.111, 0.645], ["O", 0.0393, 0.6611, 0.5651], ["O", 0.8687, 0.2902, 0.9827], ["O", 0.2773, 0.0677, 0.9519], ["Si", 0.3457, 0.8853, 0.6594], ["Si", 0.4374, 0.2727, 0.9306], ["O", 0.606, 0.7602, 0.629], ["O", 0.9685, 0.6035, 0.6922], ["O", 0.3729, 0.0963, 0.7593], ["Si", 0.8624, 0.1528, 0.5168], ["Si", 0.8016, 0.9826, 0.8522], ["O", 0.307, 0.8827, 0.7804], ["O", 0.0442, 0.6055, 0.8978], ["O", 0.7809, 0.8703, 0.8231], ["Si", 0.7681, 0.6599, 0.5361], ["O", 0.7079, 0.1247, 0.6305], ["O", 0.5742, 0.0361, 0.5739], ["Si", 0.9619, 0.7729, 0.5791], ["O", 0.3703, 0.9818, 0.541], ["Si", 0.1485, 0.8928, 0.898], ["O", 0.2067, 0.9071, 0.6541], ["Si", 0.7562, 0.3636, 0.7144], ["Si", 0.1767, 0.2152, 0.8274], ["Si", 0.4392, 0.1868, 0.4966], ["O", 0.0792, 0.1113, 0.4482], ["O", 0.1281, 0.231, 0.8726], ["O", 0.3231, 0.4223, 0.4253], ["O", 0.1486, 0.5736, 0.4461], ["O", 0.1202, 0.8002, 0.8615], ["Si", 0.2935, 0.992, 0.5003], ["O", 0.3968, 0.7909, 0.8546], ["Si", 0.3339, 0.6391, 0.6934], ["Si", 0.4193, 0.1261, 0.8044], ["O", 0.8936, 0.9026, 0.451], ["Si", 0.1904, 0.1627, 0.9116], ["O", 0.7572, 0.4246, 0.8773], ["O", 0.5237, 0.0873, 0.4768], ["O", 0.419, 0.9326, 0.9852], ["Si", 0.1249, 0.4244, 0.6273], ["O", 0.7269, 0.1086, 0.7669], ["O", 0.2335, 0.5068, 0.6122], ["O", 0.838, 0.7738, 0.5551], ["Si", 0.678, 0.1692, 0.8079], ["O", 0.5839, 0.783, 0.7077], ["O", 0.1271, 0.0928, 0.8069], ["O", 0.9534, 0.0884, 0.7594], ["O", 0.1211, 0.5716, 0.825], ["Si", 0.0877, 0.5367, 0.7083], ["O", 0.856, 0.2868, 0.7379], ["O", 0.4665, 0.7341, 0.9355], ["O", 0.5299, 0.5305, 0.4649], ["Si", 0.31, 0.9781, 0.743], ["Si", 0.8862, 0.7931, 0.8033], ["O", 0.8908, 0.9865, 0.6278], ["O", 0.0069, 0.4644, 0.6032], ["Si", 0.8403, 0.5475, 0.6875], ["O", 0.8446, 0.5432, 0.55], ["O", 0.4616, 0.314, 0.4761], ["Si", 0.6743, 0.3715, 0.912], ["Si", 0.5489, 0.7015, 0.5889], ["O", 0.8223, 0.4138, 0.6726], ["O", 0.5401, 0.1997, 0.8055], ["Si", 0.0606, 0.0014, 0.5451], ["Si", 0.7843, 0.1909, 0.9619], ["O", 0.3999, 0.6664, 0.7352], ["Si", 0.492, 0.3267, 0.5702], ["O", 0.4197, 0.3749, 0.6083]]}, "structure_after_r2scan": {"lattice_angstrom": [[11.355, 0.0, 0.0], [0.0, 11.355, 0.0], [0.0, 0.0, 33.244]], "sites_fractional": [["Ga", 0.982, 0.0065, 0.4245], ["In", 0.2063, 0.2147, 0.4245], ["Ga", 0.0091, 0.5023, 0.4156], ["In", 0.2426, 0.7573, 0.4263], ["Ga", 0.4722, 0.9981, 0.4331], ["In", 0.7817, 0.274, 0.4283], ["Ga", 0.4707, 0.4878, 0.4151], ["In", 0.7765, 0.7734, 0.4389], ["P", 0.1089, 0.3634, 0.3766], ["P", 0.379, 0.1264, 0.3858], ["P", 0.1057, 0.875, 0.3839], ["P", 0.3808, 0.6415, 0.381], ["P", 0.6153, 0.3685, 0.3858], ["P", 0.876, 0.1326, 0.3797], ["P", 0.6085, 0.8719, 0.3948], ["P", 0.8798, 0.6352, 0.3862], ["Ga", 0.9918, 0.2445, 0.3375], ["In", 0.2491, 0.9969, 0.3422], ["Ga", 0.9984, 0.7476, 0.341], ["In", 0.2486, 0.4991, 0.3412], ["Ga", 0.4993, 0.2453, 0.342], ["In", 0.7384, 0.9946, 0.3447], ["Ga", 0.506, 0.7598, 0.3425], ["In", 0.7494, 0.5004, 0.3428], ["P", 0.1144, 0.125, 0.2989], ["P", 0.3856, 0.375, 0.2989], ["P", 0.1144, 0.625, 0.2989], ["P", 0.3856, 0.875, 0.2989], ["P", 0.6144, 0.125, 0.2989], ["P", 0.8856, 0.375, 0.2989], ["P", 0.6144, 0.625, 0.2989], ["P", 0.8856, 0.875, 0.2989], ["Ga", 0.0, 0.0, 0.2562], ["In", 0.25, 0.25, 0.2562], ["Ga", 0.0, 0.5, 0.2562], ["In", 0.25, 0.75, 0.2562], ["Ga", 0.5, 0.0, 0.2562], ["In", 0.75, 0.25, 0.2562], ["Ga", 0.5, 0.5, 0.2562], ["In", 0.75, 0.75, 0.2562], ["P", 0.1144, 0.375, 0.2135], ["P", 0.3856, 0.125, 0.2135], ["P", 0.1144, 0.875, 0.2135], ["P", 0.3856, 0.625, 0.2135], ["P", 0.6144, 0.375, 0.2135], ["P", 0.8856, 0.125, 0.2135], ["P", 0.6144, 0.875, 0.2135], ["P", 0.8856, 0.625, 0.2135], ["Ga", 0.0, 0.25, 0.1708], ["In", 0.25, 0.0, 0.1708], ["Ga", 0.0, 0.75, 0.1708], ["In", 0.25, 0.5, 0.1708], ["Ga", 0.5, 0.25, 0.1708], ["In", 0.75, 0.0, 0.1708], ["Ga", 0.5, 0.75, 0.1708], ["In", 0.75, 0.5, 0.1708], ["P", 0.1144, 0.125, 0.1281], ["P", 0.3856, 0.375, 0.1281], ["P", 0.1144, 0.625, 0.1281], ["P", 0.3856, 0.875, 0.1281], ["P", 0.6144, 0.125, 0.1281], ["P", 0.8856, 0.375, 0.1281], ["P", 0.6144, 0.625, 0.1281], ["P", 0.8856, 0.875, 0.1281], ["Ga", 0.0007, 0.9985, 0.0893], ["In", 0.2458, 0.2551, 0.0857], ["Ga", 0.0052, 0.4983, 0.0834], ["In", 0.2547, 0.743, 0.0829], ["Ga", 0.5028, 0.9952, 0.0863], ["In", 0.7587, 0.2428, 0.0855], ["Ga", 0.508, 0.5004, 0.0837], ["In", 0.7482, 0.7449, 0.085], ["P", 0.1249, 0.3793, 0.0372], ["P", 0.3936, 0.1313, 0.0477], ["P", 0.1078, 0.8754, 0.0442], ["P", 0.3972, 0.6306, 0.0349], ["P", 0.6338, 0.3829, 0.0436], ["P", 0.9131, 0.1279, 0.0473], ["P", 0.6078, 0.8634, 0.0405], ["P", 0.8826, 0.6209, 0.0412], ["Ga", 0.0292, 0.3213, 0.9754], ["In", 0.2422, 0.013, 0.0103], ["Ga", 0.9817, 0.7627, 0.0019], ["In", 0.2906, 0.4769, 0.9946], ["Ga", 0.5292, 0.2397, 0.0076], ["In", 0.7686, 0.9925, 0.0192], ["Ga", 0.4741, 0.7794, 0.9884], ["In", 0.7956, 0.4723, 0.9929], ["O", 0.8278, 0.1051, 0.6917], ["O", 0.7301, 0.634, 0.6709], ["O", 0.3354, 0.914, 0.4608], ["O", 0.9305, 0.7649, 0.6263], ["Si", 0.8951, 0.874, 0.655], ["Si", 0.0568, 0.6727, 0.854], ["O", 0.0977, 0.2066, 0.9467], ["O", 0.3763, 0.5234, 0.6702], ["Si", 0.9991, 0.0292, 0.797], ["O", 0.0908, 0.1024, 0.5764], ["O", 0.0381, 0.4692, 0.523], ["O", 0.0797, 0.6839, 0.9696], ["O", 0.6928, 0.0821, 0.844], ["O", 0.6779, 0.1516, 0.9925], ["O", 0.3754, 0.9362, 0.7021], ["Si", 0.0091, 0.3638, 0.4924], ["O", 0.5098, 0.8116, 0.7844], ["O", 0.6198, 0.3312, 0.7181], ["Si", 0.4078, 0.0289, 0.9466], ["O", 0.4213, 0.2222, 0.544], ["O", 0.8647, 0.8626, 0.9755], ["O", 0.3005, 0.1351, 0.4851], ["Si", 0.1104, 0.9809, 0.6825], ["Si", 0.8937, 0.945, 0.9357], ["O", 0.0534, 0.4957, 0.7529], ["Si", 0.7987, 0.4132, 0.8309], ["O", 0.4847, 0.8118, 0.5633], ["Si", 0.0622, 0.1728, 0.6179], ["O", 0.9296, 0.7035, 0.8348], ["O", 0.9925, 0.9032, 0.6888], ["Si", 0.2312, 0.4659, 0.4617], ["O", 0.7671, 0.1411, 0.5535], ["O", 0.9198, 0.0486, 0.8377], ["O", 0.75, 0.2903, 0.8138], ["O", 0.2559, 0.8325, 0.9188], ["O", 0.9802, 0.4722, 0.9581], ["O", 0.6025, 0.6186, 0.7592], ["O", 0.6372, 0.6446, 0.5595], ["O", 0.153, 0.9677, 0.5107], ["O", 0.6753, 0.4626, 0.9486], ["O", 0.1417, 0.29, 0.6155], ["O", 0.9375, 0.0368, 0.5193], ["Si", 0.6648, 0.7603, 0.6699], ["O", 0.3146, 0.2065, 0.8241], ["Si", 0.6571, 0.139, 0.5837], ["O", 0.0355, 0.8844, 0.5693], ["O", 0.9267, 0.4008, 0.4533], ["O", 0.3126, 0.2451, 0.908], ["O", 0.7774, 0.1658, 0.4757], ["O", 0.9379, 0.4268, 0.8219], ["O", 0.1696, 0.0015, 0.7261], ["O", 0.2051, 0.5037, 0.942], ["Si", 0.4538, 0.9459, 0.5751], ["O", 0.4396, 0.6053, 0.5984], ["O", 0.7384, 0.5266, 0.8105], ["Si", 0.8347, 0.1489, 0.7375], ["O", 0.4185, 0.3441, 0.9741], ["O", 0.3162, 0.4945, 0.4995], ["O", 0.4427, 0.0064, 0.8242], ["Si", 0.3922, 0.8245, 0.9024], ["O", 0.3499, 0.7438, 0.6605], ["O", 0.0929, 0.1043, 0.6594], ["O", 0.7893, 0.5108, 0.7341], ["O", 0.7678, 0.8556, 0.6751], ["O", 0.7269, 0.243, 0.921], ["O", 0.5088, 0.4371, 0.5401], ["Si", 0.9737, 0.5317, 0.5606], ["Si", 0.7366, 0.5981, 0.7699], ["O", 0.1878, 0.6282, 0.7044], ["O", 0.9857, 0.8863, 0.7881], ["Si", 0.063, 0.4593, 0.8004], ["O", 0.4452, 0.9592, 0.9069], ["O", 0.4865, 0.1506, 0.9489], ["O", 0.5307, 0.3419, 0.9024], ["O", 0.6056, 0.2709, 0.584], ["Si", 0.4548, 0.4491, 0.4959], ["Si", 0.0785, 0.5682, 0.9413], ["O", 0.1404, 0.3402, 0.8014], ["O", 0.747, 0.6737, 0.4883], ["O", 0.0282, 0.9115, 0.9255], ["Si", 0.5177, 0.7243, 0.7462], ["O", 0.145, 0.3506, 0.4728], ["O", 0.4012, 0.9455, 0.6206], ["Si", 0.4088, 0.8735, 0.8117], ["Si", 0.3657, 0.5045, 0.6217], ["O", 0.8185, 0.7152, 0.7676], ["O", 0.9234, 0.2076, 0.6237], ["O", 0.8084, 0.9361, 0.8969], ["O", 0.9479, 0.2617, 0.5177], ["O", 0.8647, 0.077, 0.953], ["O", 0.1791, 0.032, 0.8869], ["O", 0.1, 0.4331, 0.6753], ["Si", 0.8338, 0.1122, 0.6436], ["O", 0.0308, 0.6611, 0.5641], ["O", 0.8652, 0.293, 0.9822], ["O", 0.271, 0.0726, 0.9516], ["Si", 0.3352, 0.8849, 0.6584], ["Si", 0.4318, 0.2784, 0.9301], ["O", 0.5959, 0.7622, 0.6279], ["O", 0.9595, 0.6047, 0.691], ["O", 0.3678, 0.0992, 0.757], ["Si", 0.8538, 0.1508, 0.5155], ["Si", 0.7962, 0.9872, 0.851], ["O", 0.2996, 0.8874, 0.7795], ["O", 0.0393, 0.6092, 0.8966], ["O", 0.7758, 0.8737, 0.8222], ["Si", 0.7601, 0.6608, 0.5357], ["O", 0.7004, 0.122, 0.6292], ["O", 0.5647, 0.035, 0.573], ["Si", 0.9549, 0.7737, 0.5782], ["O", 0.3611, 0.9835, 0.5403], ["Si", 0.1446, 0.8969, 0.8967], ["O", 0.196, 0.9064, 0.6533], ["Si", 0.7483, 0.3655, 0.7137], ["Si", 0.1725, 0.2196, 0.8255], ["Si", 0.4333, 0.1878, 0.4965], ["O", 0.0772, 0.1141, 0.4468], ["O", 0.1257, 0.2354, 0.8708], ["O", 0.3169, 0.4196, 0.4259], ["O", 0.1443, 0.5731, 0.4459], ["O", 0.1172, 0.8037, 0.8602], ["Si", 0.2862, 0.9948, 0.4994], ["O", 0.3924, 0.7992, 0.8538], ["Si", 0.3258, 0.6396, 0.6928], ["Si", 0.4148, 0.1314, 0.8019], ["O", 0.8923, 0.9011, 0.4495], ["Si", 0.1865, 0.1667, 0.9101], ["O", 0.7536, 0.4238, 0.8765], ["O", 0.5181, 0.0878, 0.4773], ["O", 0.4134, 0.9365, 0.9848], ["Si", 0.1162, 0.4254, 0.6267], ["O", 0.7235, 0.111, 0.7654], ["O", 0.2252, 0.5074, 0.6117], ["O", 0.8301, 0.7744, 0.5548], ["Si", 0.6736, 0.1729, 0.8061], ["O", 0.5762, 0.7829, 0.7067], ["O", 0.1218, 0.097, 0.8054], ["O", 0.9494, 0.0925, 0.7575], ["O", 0.1171, 0.5755, 0.8238], ["Si", 0.0786, 0.5382, 0.7074], ["O", 0.8518, 0.2901, 0.7358], ["O", 0.4636, 0.7423, 0.9343], ["O", 0.5228, 0.5319, 0.465], ["Si", 0.303, 0.9811, 0.7416], ["Si", 0.8806, 0.7966, 0.8022], ["O", 0.8849, 0.9881, 0.6262], ["O", 0.9979, 0.4657, 0.6029], ["Si", 0.8309, 0.5496, 0.6865], ["O", 0.8359, 0.5437, 0.5495], ["O", 0.4588, 0.3146, 0.4761], ["Si", 0.6704, 0.3732, 0.9116], ["Si", 0.5394, 0.702, 0.5879], ["O", 0.8107, 0.4168, 0.6714], ["O", 0.5362, 0.204, 0.8026], ["Si", 0.0534, 0.002, 0.544], ["Si", 0.7827, 0.1922, 0.9614], ["O", 0.3922, 0.6682, 0.7345], ["Si", 0.4844, 0.3271, 0.5701], ["O", 0.4117, 0.3755, 0.6081]]}, "definitions": "The barrier for holes is the channel's valence edge less the insulator's, and that for electrons is the insulator's conduction edge less the channel's. By our own rule, the glass's valence edge passes over one filled level for every 20 anions, which in oxides usually puts it 0.2 to 0.7 eV under the highest, and with nitrogen can put it further. Its conduction edge passes over up to as many empty levels that are spread over fewer than ten atoms.", "run_times": ["r²SCAN and HSE06 on the channel's crystal in our DFT code (8 atoms): 85 s on 16 vCPUs (Intel Xeon).", "melt, quench and vibrations of the glass with PET-MAD, 6 runs (117 atoms): 2,438 to 2,602 s each on 4 vCPUs (AMD EPYC).", "r²SCAN relaxation of the glass in our DFT code, 6 runs (117 atoms): 114 to 294 s each on 16 vCPUs (AMD EPYC, Intel Xeon).", "levels of the glass in our DFT code, once with HSE06 and twice with dielectric-dependent PBE0, 6 runs (117 atoms): 205 to 374 s each on 16 vCPUs (AMD EPYC, Intel Xeon).", "melt and quench of the insulator on the channel with PET-MAD, 10 runs (247 atoms): 461 to 1,534 s each on 16 vCPUs (AMD EPYC, Intel Xeon).", "r²SCAN relaxation of the stack in our DFT code, 10 runs (247 atoms): 119 to 558 s each on 16 vCPUs (AMD EPYC, Intel Xeon)."]}